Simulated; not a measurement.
{"formula": "LiH", "space_group": "Fm-3m", "property": "a first look at the phonon spectrum and its stability", "method": {"name": "harmonic phonons in a learned potential, starting from the crystal as relaxed in r²SCAN", "program": "the learned potential PET-MAD", "settings": {"potential": "PET-MAD"}, "run_in": "PET-MAD", "by_quantity": ["standard entropy: PET-MAD, harmonic, on a structure that the potential relaxed and DFT didn't, at 298 K", "heat capacity: PET-MAD, harmonic, at constant volume, on a structure that the potential relaxed and DFT didn't, at 298 K", "highest phonon at Γ without LO–TO splitting: PET-MAD, harmonic, on a structure that the potential relaxed and DFT didn't"], "in_general": "The potential, and not DFT, relaxes the crystal. Force constants come from moving each atom in a supercell. A potential has no electric fields or spins, so the LO–TO splitting is missing. In PET-MAD, 14 of 217 non-magnetic crystals known at room temperature have imaginary modes, and nine in ten of the stable ones' entropies lie within 8% of measured ones (CRC Handbook; Robie and Hemingway, 1995). The potential gives the forces, and no DFT is run. Our own scripts relax the crystal, and find the force constants and frequencies at the calculated wavevectors. phonopy interpolates, and the scripts sum over its modes."}, "notes": ["Harmonic phonons in the learned potential PET-MAD, which learned r²SCAN, from moving each atom in a supercell at least 13 Å across. The potential itself relaxed the crystal, to 8.04 Å³ per atom, and every value here is for that structure, which DFT didn't relax. The potential has no electric fields, so a polar insulator's LO–TO splitting is missing, and the top of its spectrum may be too low.", "Dispersion: every mode's frequency in cm⁻¹ along three lines from Γ, in the reciprocal axes of the conventional cell, up to the wave that doubles the primitive cell. A point with * is interpolated."], "structure": {"cell": {"a": 4.006}, "sites": [["Li", "4a", 0, 0, 0], ["H", "4b", 0.5, 0.5, 0.5]], "relaxed_in": "r²SCAN", "starting_structure": "a measured one, of the deuterated compound, from the Crystallography Open Database"}, "values": {"has_no_imaginary_phonon_by_a_learned_potential": true, "lowest_optical_phonon_at_Γ_(negative_if_imaginary)_by_a_learned_potential_in_cm⁻¹": 605, "highest_phonon_at_Γ_without_the_LO_shift_by_a_learned_potential_in_cm⁻¹": 605, "lowest_phonon_among_the_waves_that_double_the_cell_(negative_if_imaginary)_by_a_learned_potential_in_cm⁻¹": 260, "most_imaginary_phonon_(negative_or_0_if_there_is_none)_by_a_learned_potential_in_cm⁻¹": 0, "top_of_the_phonon_spectrum_by_a_learned_potential_in_cm⁻¹": 1147, "mean_phonon_frequency_by_a_learned_potential_in_cm⁻¹": 593, "ratio_of_the_lowest_phonon_gap's_upper_edge_to_its_lower_(1_if_there_is_no_gap)_by_a_learned_potential": 1.11, "zero-point_energy_by_a_learned_potential_in_meV_per_atom": 110.2, "vibrational_entropy_at_298_K_by_a_learned_potential_in_J/(K·mol_of_atoms)": 9.8, "harmonic_heat_capacity_at_298_K_by_a_learned_potential_in_J/(K·mol_of_atoms)": 13.8}, "notes_on_the_results": {"notes": ["Stability: no mode is imaginary at the wavevectors that were calculated, and the interpolation finds none between them, though it can miss a weak instability to a uniform strain.", "At Γ the optical modes are at 605 (×3) cm⁻¹. The whole spectrum's top is 1147 cm⁻¹.", "On the zone's boundary, where a wave doubles the cell, the lowest mode at each point is 260 cm⁻¹ at L and 300 cm⁻¹ at X. The softest has 100% of its kinetic energy on Li, and moves the atoms mostly across the wavevector. Li moves furthest.", "Branches, with each element's share of their kinetic energy: 3 from 0 to 545 cm⁻¹ (98% Li); 3 from 605 to 1147 cm⁻¹ (98% H). The gap between them is 60 cm⁻¹ wide, and the frequency of its upper edge is 1.11 times that of its lower edge.", "The mean frequency is 593 cm⁻¹. By element it is 331 for Li and 854 for H. At 298 K the root-mean-square displacement along one axis is 0.120 Å for Li and 0.153 Å for H.", "The zero-point energy is 110.2 meV per atom, and the vibrational free energy, with it, is 99 meV per atom at 298 K, 48 at 600 K and −68 at 1000 K. At 298 K the entropy is 9.8 and the heat capacity at constant volume 13.8 J/(K·mol of atoms), which is 55% of 3R. These leave out anharmonicity, thermal expansion and any part of the electrons or spins.", "Along (ζ, 0, 0), ζ = 0: 0 (×3), 605 (×3); ζ = 1/4*: 164 (×2), 184, 667 (×2), 932; ζ = 1/2: 246 (×2), 327, 727 (×2), 1072; ζ = 3/4*: 286 (×2), 385, 777 (×2), 1029; ζ = 1: 300 (×2), 391, 797 (×2), 995.", "Along (ζ, ζ, 0), ζ = 0: as above; ζ = 1/4: 158, 204, 295, 644, 686, 1102; ζ = 1/2: 249, 317, 437, 729, 829, 1066; ζ = 3/4: 291, 374, 384, 782, 924, 944; ζ = 1: 300 (×2), 391, 797 (×2), 995.", "Along (ζ, ζ, ζ), ζ = 0: as above; ζ = 1/8*: 123 (×2), 199, 635 (×2), 920; ζ = 1/4*: 204 (×2), 361, 686 (×2), 1132; ζ = 3/8*: 247 (×2), 499, 723 (×2), 1098; ζ = 1/2: 260 (×2), 545, 739 (×2), 1094."]}, "run_times": {"this_calculation": ["The learned potential PET-MAD, relaxation, and finite-displacement phonons in a supercell (256 atoms, 12 displacements): 19 s on 4 vCPUs (AMD EPYC).", "phonopy, phonon spectrum and thermal properties from given force constants (2 atoms): 2 s on 4 vCPUs (AMD EPYC).", "phonopy, phonon dispersion from given force constants (2 atoms): 2 s on 4 vCPUs (AMD EPYC).", "Together these used 92 vCPU-seconds."]}}